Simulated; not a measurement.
{"formula": "MnGe", "space_group": "P2_13", "property": "surface energy and work function", "of": {"face": "(1 1 1)", "terminations": ["Ge, with 3 Mn at 0.91 Å beneath it as cut", "Mn, with 3 Ge at 0.74 Å beneath it as cut"]}, "method": {"name": "r²SCAN on a slab", "program": "dft", "known_error": "In our r²SCAN tests on four faces of Fe and Ni, work functions were 0.25 to 1.0 eV too low, and Fe's mean surface energy matched measurement; other magnets' are untested."}, "notes": ["The slab was started in the crystal's magnetic order, and no other was tried at the face.", "The surface stress is rough: in our test on one face of a metal, it went from 0.8 to 1.9 N/m with the mesh and the thickness.", "The moments are sizes, for each element's outermost atoms, however deep those lie. Each is within a sphere whose radius is about 0.4 of its atom's shortest bond, so a change in that bond at the face changes the value by that alone.", "The cut breaks 29.5 Mn–Ge (2.52 to 2.72 Å) and 14.8 Mn–Mn (2.93 to 3.07 Å) bonds per nm², for the two new faces together.", "The slab's two sides differ, so its energy and stress are their means, and any pair of numbers is in the order of the terminations.", "The slab is bare and stoichiometric. A learned potential (PET-OMat) chose its cut and starting positions, from which r²SCAN relaxed it, with its middle held. A reconstruction may have been missed, and no other thickness was tried.", "The remaining notes are on the crystal's structure and ground state.", "A real form can lie above another if it is made at high pressure or temperature. DFT can also misrank two forms, as r²SCAN puts rutile above anatase, and hcp Co above bcc.", "A non-collinear magnetic order, of which none was calculated, may be lower.", "r²SCAN can give a metal moments that are too large, or that the real one lacks, and can choose the wrong order.", "r²SCAN's large moments on Mn made several metals' volumes over 5% too large in our tests."], "caution": "The crystal's structure or ground state is in some doubt; see the notes after the results.", "structure": {"cell": {"a": 4.855}, "sites": [["Mn", "4a", 0.3619, 0.3619, 0.3619], ["Ge", "4a", 0.6558, 0.6558, 0.6558]], "relaxed_in": "r²SCAN", "starting_structure": "a calculated one from the Materials Project", "slab": {"atoms": 64, "thickness_A": 11.3, "surface_cell": {"a": 6.83, "b": 11.9, "gamma": 90.0}}}, "values": {"mean_surface_energy_J_per_m2": 1.15, "work_function_eV": [4.47, 4.14], "mean_tensile_surface_stress_averaged_over_directions_N_per_m": 0.6, "outer_atoms_move_out_from_slab_middle_A": [{"Ge": 0.01}, {"Mn": -0.1}], "moment_within_spheres_of_topmost_atoms_μB": [{"Mn": 3.55}, {"Mn": 3.66}], "their_moment_within_spheres_in_the_crystal_μB": [{"Mn": 3.08}, {"Mn": 3.19}]}, "ground_state": {"method": "r²SCAN", "program": "dft", "energy_above_hull_meV_per_atom": 88, "magnetic_order": "antiferromagnetic"}, "notes_on_the_results": {"notes": ["Another cut of this face gives 1.17 J/m², as the mean of its two sides.", "The remaining notes are on the crystal's structure and ground state.", "Another structure of this formula, one built by analogy with a form of NiGe, in space group P6_3/mmc, lies 57 meV per atom below the crystal.", "In its magnetic order, a distortion strains the crystal by up to 1.0% and shifts atoms by up to 0.04 Å, which is averaged out in the structure that is given."]}, "run_times": {"this_property": ["The learned potential PET-OMat, first guess at the structure, which DFT may not use (16 atoms): 7 s on 4 vCPUs (AMD EPYC).", "The learned potential PET-OMat, screening and relaxations of candidate slabs, 3 runs (at most 96 atoms): from 83 s to 2.6 min (both of those: 1 face) on 16 vCPUs (AMD EPYC), summing to 6.7 min.", "r²SCAN relaxation in a fixed cell, 3 runs (spin-polarised, cell with vacuum): from 30 min (32 atoms, 48 k-points, 5 steps) to 5.2 h (64 atoms, 24 k-points, 7 steps) on 16 vCPUs (AMD EPYC), summing to 7.5 h.", "r²SCAN relaxation in a fixed cell (64 atoms, 24 k-points, spin-polarised, cell with vacuum, 15 steps): 93 min on 32 vCPUs (AMD EPYC).", "r²SCAN single point, 4 runs (spin-polarised): from 2.5 min (16 atoms, 960 k-points) to 13 min (32 atoms, 96 k-points, cell with vacuum) on 16 vCPUs (AMD EPYC), summing to 31 min.", "r²SCAN single point, 3 runs (spin-polarised, cell with vacuum): from 8.3 min (48 atoms, 64 k-points) to 23 min (64 atoms, 40 k-points) on 32 vCPUs (AMD EPYC), summing to 50 min.", "Together these used 207 vCPU-hours.", "These runs were for 4 cuts of its faces together."]}}